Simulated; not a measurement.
{"formula": "MgI2", "space_group": "P-3m1", "property": "relaxed structure and ground state", "method": {"name": "PBE+D3", "program": "dft", "in_general": "The crystal is relaxed with density functional theory in a plane-wave PAW code, using PBE+D3, with spin. That is PBE, a GGA functional, with the D3(BJ) correction for dispersion forces. DFT starts from a learned potential's guess (PET-MAD or PET-OMat) where that lies near the starting structure, and from the starting structure too where the guess goes far. A few collinear magnetic orders are tried wherever a moment survives, and the relaxation keeps the starting symmetry unless such an order lowers it. All this is at 0 K, for perfectly ordered crystals, without zero-point energy, spin–orbit coupling or a Hubbard U.", "caveats": ["Spin–orbit coupling, which is left out, may narrow this gap. In our tests on 207 iodides, pooled over methods from PBE and r²SCAN to hybrids and G₀W₀, it took 0.2 eV off the gap in the median, and up to 0.5."]}, "values": {"volume_Å3_per_atom": 33.54, "density_g_per_cm3": 4.59, "formation_energy_eV_per_atom": -1.071, "band_gap_eV": 3.5, "least_direct_gap_eV": 3.76, "magnetic_order": "none"}, "structure": {"cell": {"a": 4.124, "c": 6.831}, "sites": [["Mg", "1a", 0, 0, 0], ["I", "2d", "1/3", "2/3", 0.2455]], "relaxed_in": "PBE+D3", "starting_structure": "a measured one from the Crystallography Open Database", "before_relaxation": {"space_group": "P-3m1", "cell": {"a": 4.154, "c": 6.862}, "sites": [["Mg", "1a", 0, 0, 0], ["I", "2d", "1/3", "2/3", 0.2424]]}}, "measured": ["Measured at 150 K: a = 4.154 Å and c = 6.862 Å (Brogan et al., Acta Crystallographica C, 2003; COD 2013551). The relaxed volume is 1.9% smaller. In the measured cell, the relaxed fractional coordinates put every atom within 0.03 Å of its measured place."], "notes_on_the_results": {"notes": ["Relaxed MgI₂: space group P-3m1, 3 atoms in the primitive cell, 33.54 Å³ per atom, 4.59 g/cm³", "Neighbours: Mg has 6 I at 2.91 Å [MgI₆ octahedron]. I has 3 Mg at 2.91 Å.", "The strongest bonds, judged by their lengths, form layers, and the shortest contact between those is I–I at 4.21 Å.", "Formation energy: −1.071 eV per atom, from hcp Mg (space group P6_3/mmc) and solid I₂ (space group Cmce).", "Magnetism: no moments survive from a start with parallel spins.", "Band gap (PBE+D3): 3.50 eV, indirect, from Γ to a point near k = (0, 0.47, 0.33). The least direct gap is 3.76 eV, at Γ. Spin–orbit coupling, which is left out, may narrow this gap. In our tests on 207 iodides, pooled over methods from PBE and r²SCAN to hybrids and G₀W₀, it took 0.2 eV off the gap in the median, and up to 0.5. Here k is in the reciprocal axes of the conventional cell."]}, "run_times": {"this_calculation": ["PBE+D3 single point (3 atoms, 144 k-points, spin-polarised): 3 s on 4 vCPUs (AMD EPYC).", "PBE+D3 relaxation, 2 runs (3 atoms): 3 s (144 k-points, 6 steps) and 4 s (450 k-points, 4 steps) on 4 vCPUs (AMD EPYC).", "PBE+D3 single point with band energies, 2 runs (3 atoms, 144 k-points): 2 s (bands at 54 k-points) and 3 s (bands at 83 k-points) on 4 vCPUs (AMD EPYC).", "s-dftd3, D3 dispersion energies at several volumes (3 atoms): 1 s on 4 vCPUs (AMD EPYC).", "Together these used 64 vCPU-seconds."]}}